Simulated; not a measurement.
{"formula": "Sc5Zr5Sn6", "space_group": "Amm2", "property": "plasma frequency and Fermi velocity", "method": {"name": "r²SCAN", "program": "The DFT code and BoltzTraP2 26.3.1", "known_error": "In our tests on 28 metals, its plasma frequencies missed the measured ones by 13% in the median and were mostly too high, most of all in the magnets Fe and FeSn, at 1.7 and 2.6 times the measured."}, "notes": ["BoltzTraP2 interpolated the bands from 266 irreducible k-points. The sums over the Fermi surface are at 300 K, without spin–orbit coupling. The plasma frequency is Drude's, unscreened. All electrons are taken to have one mean free path λ, which isn't calculated. Correlations that make electrons heavier are left out."], "values": {"plasma_frequency_eV": 1.64, "rms_fermi_velocity_1e5_m_per_s": 2.37, "resistivity_times_mean_free_path_1e-16_ohm_m2": 45.0, "lowest_plasma_frequency_eV": 1.59, "highest_plasma_frequency_eV": 1.68, "resistivity_times_mean_free_path_along_best_axis_1e-16_ohm_m2": 39.5, "resistivity_times_mean_free_path_along_worst_axis_1e-16_ohm_m2": 49.4}, "structure": {"cell": {"a": 5.9, "b": 14.579, "c": 8.463}, "sites": [["Sc", "2a", 0, 0, 0], ["Sc", "8f", 0.2507, 0.1675, 0.2583], ["Zr", "2b", 0.5, 0, 0.5155], ["Zr", "4d", 0, 0.1206, 0.6345], ["Zr", "4e", 0.5, 0.1205, 0.8763], ["Sn", "2a", 0, 0, 0.3617], ["Sn", "2b", 0.5, 0, 0.1496], ["Sn", "4d", 0, 0.1952, 0.9545], ["Sn", "4e", 0.5, 0.1968, 0.5603]], "relaxed_in": "r²SCAN", "starting_structure": "a calculated one from the Alexandria database"}, "ground_state": {"method": "r²SCAN", "program": "dft", "energy_above_hull_meV_per_atom": 20, "magnetic_order": "none"}, "notes_on_the_results": {"notes": ["The plasma frequency is 1.68 eV along c, 1.65 along a and 1.59 along b, with a root mean square of 1.64. On their own k-mesh, these sums have 0.42 states per eV and atom at the Fermi level.", "The resistivity times λ is 39.5 × 10⁻¹⁶ Ω m² along c, 47.3 along b and 49.4 along a, with a harmonic mean of 45.0."]}, "run_times": {"this_property": ["r²SCAN single point with band energies, 5 runs (16 atoms, 120 k-points): from 14 s (bands at 45 k-points) to 83 s (bands at 320 k-points) on 16 vCPUs (AMD EPYC), summing to 4.2 min.", "BoltzTraP2, band interpolation and Boltzmann transport, 3 runs (16 atoms, 8 bands): from 2 s (45 irreducible k-points) to 3 s (266 irreducible k-points) on 4 vCPUs (AMD EPYC), summing to 8 s.", "Together these used 67 vCPU-minutes."]}}